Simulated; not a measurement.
{"formula": "CaCoIn4", "space_group": "Pmma", "property": "magnetic moments under pressure", "method": {"name": "r²SCAN, from cells of slightly less and more volume with the shape and atoms relaxed, at 0 K", "program": "dft", "known_error": "In our tests of r²SCAN on three strongly magnetic metals, the net moment's fall with pressure was within 12% of the measured one in two of them, but three times too small in YFe₂, and in 29 crystals whose d ln m/d ln V was 1 or more, another meta-GGA found no magnetic order in half, and typically differed by a factor of two in the rest."}, "notes": ["The remaining notes are on the crystal's structure and ground state.", "r²SCAN puts the magnetic metals Cr, Fe and Co too low in energy beside many of their compounds, so one that has been made can seem unstable, most of all where that element is among its competing phases."], "caution": "The crystal's structure or ground state is in some doubt; see the notes after the results.", "structure": {"cell": {"a": 8.538, "b": 4.213, "c": 7.419}, "sites": [["Ca", "2e", 0.25, 0, 0.4009], ["Co", "2e", 0.25, 0, 0.8151], ["In", "2a", 0, 0, 0], ["In", "2f", 0.25, 0.5, 0.0645], ["In", "4j", 0.0701, 0.5, 0.6889]], "relaxed_in": "r²SCAN", "starting_structure": "a calculated one from the Open Quantum Materials Database"}, "values": {"log_moment_slope_with_log_volume": 11.2, "hydrostatic_bulk_modulus_GPa": 57.5}, "ground_state": {"method": "r²SCAN", "program": "dft", "energy_above_hull_meV_per_atom": 57, "magnetic_order": "antiferromagnetic", "kind_of_order_is_decided_in_this_method": false}, "notes_on_the_results": {"notes": ["With 2% less and more volume (steps of 0.02 in ln V), and the shape and atoms relaxed, in the same magnetic order, the pressure changes by +1.21 and −1.09 GPa, which is a bulk modulus of 57.5 GPa. Each 1% of volume changes a by 0.29%, b by 0.35% and c by 0.36%.", "The integral of the spin density's size, which is 0.16 μB per atom, changes by −24.77% when squeezed and by +19.86% when stretched, so d ln m/d ln V is 11.16.", "The remaining notes are on the crystal's structure and ground state.", "The magnetic order is undecided, since the lowest states are too close to rank with confidence. Only some starts reach its moments, and DFT often gives such a metal moments that the real one lacks, so this one's may not be real."]}, "run_times": {"this_property": ["r²SCAN relaxation in a fixed cell, 10 runs (24 atoms, 180 k-points, spin-polarised): from 38 s (1 step) to 2.6 min (4 steps) on 16 vCPUs, summing to 13 min."]}}